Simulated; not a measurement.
{"material": "amorphous SiO₂/largely crystalline HfO₂ with an oxide layer of 50% Sr and 50% Y", "family": "dipole layers between amorphous silica and largely crystalline hafnia", "design": {"dopant": "Sr", "codopant": "Y", "share": 50}, "added_cations_1e14_per_cm2": {"Sr": 3.63, "Y": 3.63}, "method": "Learned potentials made this structure. NEP89 quenched the two films, and PET-MAD relaxed them, and then, with every mass set to 25 u, melted the middle of the stack at 5000 K, held it at 3200 K for 4.5 ps, cooled it to 1400 K in 9 ps and then to 100 K, and relaxed it. r²SCAN at 500 eV (PAW, Γ point, dipole correction) then relaxed it for up to 12 steps, towards 0.12 eV/Å. Atoms tagged 0 stayed where the potentials put them, and those tagged 2 moved as one body. The undoped stacks' and crystalline oxides' values were calculated beforehand in the DFT code, with the same PAW files. A threshold shift is the vacuum step of a blank, which is the same stack with a layer of HfO₂, less this stack's.", "check_against_measurements": "This method missed its check: for six elements, differences between mean shifts were 0.32 V off, where 0.25 was allowed and predicting no change gives 0.44. That supports a large change's direction, and not its size. The other quantities are unchecked. Measured with Sr alone, in other stacks: the most negative of five caps of unknown dose (Kirsch et al., Applied Physics Letters, 2008), whose shifts were 0.25 to 0.6 V in size (Sivasubramani et al., VLSI Symposium 2007). Measured with Y alone, in other stacks: −0.14 V for 0.1 nm of its oxide, and −0.22 V for 0.7 nm (Zheng et al., IEEE Transactions on Electron Devices, 2022).", "limits": "There is no silicon channel, gate metal or fixed charge, and the layer was put at the interface by hand. The potentials have no explicit long-range electrostatics. PET-MAD's energies favour large dipoles more than r²SCAN's do, so it probably exaggerates differences between layers. The slab's free faces can set its gap. The melt's height is fixed by an assumed volume for each oxide, which the added thickness mostly repeats.", "note": "This is one small glass. Its step scatters from glass to glass by 0.6 to 1.2 V, depending on the layer, so only the mean of many is a prediction. A state's shares are as the DFT code divides it among the atoms, and another division would give other shares.", "zero_of_the_shifts": "The blank only adds HfO₂ to HfO₂, which should shift nothing, yet its vacuum step lies 0.26 ± 0.05 V from that of the stack with no layer, for an unknown cause. So the zero of these shifts is unsure by about that much, and those from the blank were mostly more negative than the measured ones.", "threshold_shift_of_all_cells_V": {"mean": -0.611, "standard_error": 0.078, "cells": 128, "mean_from_the_stack_with_no_layer": -0.346}, "r2SCAN": {"vacuum_step_hafnia_less_silica_eV": -0.6, "slab_gap_eV": 3.683, "highest_filled_state_shares": {"O": 0.95, "Si": 0.01, "Hf": 0.01, "Sr": 0.01, "Y": 0.02}, "lowest_empty_state_shares": {"O": 0.39, "Si": 0.0, "Hf": 0.61, "Sr": 0.0, "Y": 0.0}, "threshold_shift_V": -0.676, "largest_force_left_eV_per_angstrom": 0.096, "dopants": {"Sr": {"effective_coordination_number": 5.41, "oxygen_bond_angstrom": 2.58, "share_of_its_oxygens_on_Si": 0.44, "share_of_its_oxygens_on_Hf": 0.5}, "Y": {"effective_coordination_number": 5.27, "oxygen_bond_angstrom": 2.279, "share_of_its_oxygens_on_Si": 0.32, "share_of_its_oxygens_on_Hf": 0.63}}, "Si_O_Si_bridges": 44, "oxygens_on_one_Si": 8, "O_O_bonds": 0}, "structure_from_the_learned_potentials": {"cell_angstrom": [10.5, 10.5, 29.0], "elements": "O O O O O O Si O Si Si Si O O O O O Si Si Si O O O O O O Si Si Si O O O Si O O O O Si O O O O Si O O O O Si Si O O Si Si O O Si O O O O O Si Si Si Si O O O Si O O O Si O O Hf O O Hf Hf Hf O O O Hf O O O O Hf O O O Hf O O Hf O O O O Hf O Hf O O Hf O O O O O O Hf Hf Hf O Hf Hf O O O Hf Hf O Hf O O O Hf O Hf O O O O O O O O Hf Hf O O Hf Sr Sr O O O O O Y O Sr Y Y Sr O O O Y O", "tags": "010001100100101110101101100111011110100001101111011100001100000110101010222211121121122122122121222111221222211122111111122211121211212121222211111111111111111111", "positions_angstrom": [[2.609, 7.785, 8.191], [8.857, 5.686, 11.869], [5.663, 5.964, 8.408], [4.306, 8.141, 6.242], [8.296, 1.01, 6.079], [7.297, 7.92, 11.812], [0.327, 9.08, 11.43], [8.242, 5.737, 7.402], [5.286, 4.387, 8.341], [9.281, 4.093, 11.686], [10.488, 8.053, 6.356], [6.395, 3.799, 7.332], [3.314, 2.783, 11.51], [2.153, 3.563, 5.622], [4.934, 3.963, 9.873], [1.549, 10.064, 8.594], [3.536, 4.182, 10.732], [8.825, 5.439, 5.916], [1.341, 8.47, 8.822], [3.838, 4.085, 7.679], [4.702, 0.95, 10.191], [3.803, 5.356, 11.826], [0.274, 1.742, 5.912], [7.798, 3.353, 11.699], [5.66, 9.495, 12.487], [6.728, 1.001, 6.409], [0.624, 3.317, 6.156], [5.728, 8.41, 13.759], [7.877, 6.778, 9.627], [0.01, 0.006, 10.676], [6.477, 1.127, 8.037], [5.758, 0.221, 9.199], [10.179, 3.612, 12.904], [6.876, 10.04, 10.172], [5.634, 1.898, 12.519], [6.797, 8.0, 7.426], [0.852, 3.598, 9.327], [1.538, 8.068, 5.838], [9.853, 0.628, 8.107], [2.889, 5.972, 6.167], [6.051, 10.086, 5.985], [4.584, 5.415, 13.325], [1.174, 2.02, 9.558], [4.785, 4.361, 5.262], [3.434, 0.486, 12.6], [2.158, 4.434, 9.878], [4.28, 1.488, 11.676], [0.492, 0.606, 9.244], [9.567, 6.902, 5.618], [10.028, 3.976, 10.202], [7.13, 9.555, 11.715], [8.431, 7.03, 11.108], [9.976, 4.324, 5.587], [4.895, 9.647, 8.307], [7.15, 6.618, 8.22], [6.222, 2.207, 5.425], [5.208, 6.954, 13.225], [1.473, 8.31, 10.439], [7.487, 4.775, 5.153], [0.604, 3.731, 7.711], [3.409, 4.463, 6.145], [5.507, 8.925, 6.988], [6.265, 3.812, 5.711], [6.769, 3.039, 12.936], [7.059, 8.616, 14.624], [0.049, 7.833, 8.008], [0.999, 9.248, 12.848], [2.859, 7.511, 6.607], [9.651, 8.057, 11.123], [9.984, 9.557, 6.007], [8.193, 10.371, 12.561], [9.77, 0.587, 6.5], [8.789, 3.585, 21.833], [1.796, 8.836, 21.84], [7.04, 10.249, 22.318], [3.54, 1.19, 23.847], [8.847, 4.568, 18.023], [3.519, 0.937, 18.213], [1.909, 3.5, 19.612], [5.291, 2.337, 23.421], [3.878, 7.401, 17.021], [5.331, 4.83, 18.226], [3.545, 8.881, 23.798], [0.254, 1.484, 17.218], [10.29, 0.228, 15.686], [1.793, 6.114, 22.03], [7.042, 6.44, 23.842], [0.989, 7.722, 18.412], [7.041, 4.999, 22.317], [1.792, 3.586, 21.836], [2.18, 2.494, 17.709], [5.295, 3.583, 21.834], [3.541, 10.249, 22.321], [8.848, 7.032, 19.004], [8.791, 8.834, 21.836], [7.212, 5.842, 18.34], [0.043, 6.44, 23.844], [5.29, 0.862, 22.032], [7.042, 1.191, 23.843], [0.183, 2.329, 19.36], [0.089, 5.945, 18.214], [3.415, 7.681, 19.838], [8.791, 2.337, 23.418], [3.543, 3.632, 23.792], [5.934, 7.361, 18.895], [1.794, 7.585, 23.422], [1.792, 0.864, 22.032], [0.041, 1.192, 23.845], [3.544, 6.438, 23.843], [5.233, 2.1, 17.958], [7.099, 4.696, 20.172], [3.62, 4.811, 20.228], [0.042, 10.25, 22.321], [3.542, 4.999, 22.316], [8.705, 8.92, 19.586], [1.617, 10.41, 18.201], [5.342, 3.356, 19.667], [3.821, 6.188, 18.56], [0.344, 2.894, 15.824], [3.36, 0.235, 16.359], [6.501, 0.516, 15.995], [5.292, 7.586, 23.418], [1.792, 2.336, 23.42], [0.041, 8.882, 23.796], [5.117, 8.897, 19.822], [3.484, 10.19, 20.12], [7.115, 2.177, 19.674], [8.792, 0.861, 22.03], [1.743, 9.042, 19.676], [5.29, 8.834, 21.833], [6.951, 0.88, 17.953], [6.996, 9.83, 20.232], [5.292, 6.111, 22.028], [0.128, 4.809, 20.068], [7.039, 8.882, 23.793], [3.547, 2.312, 19.885], [7.042, 3.633, 23.794], [3.051, 2.484, 14.721], [0.039, 3.633, 23.791], [0.042, 5.001, 22.318], [8.792, 7.586, 23.421], [8.793, 6.113, 22.03], [10.415, 9.793, 20.19], [8.879, 3.24, 19.578], [9.022, 4.42, 15.27], [3.266, 8.563, 12.174], [7.564, 2.472, 14.215], [2.097, 5.078, 18.179], [8.032, 9.6, 17.855], [4.48, 8.962, 14.658], [0.34, 5.732, 16.293], [2.227, 4.081, 15.91], [5.248, 10.008, 18.184], [1.14, 1.665, 13.515], [8.253, 0.218, 14.728], [5.901, 8.375, 16.62], [1.985, 8.747, 16.137], [5.864, 4.377, 13.296], [8.769, 1.847, 17.709], [7.075, 6.474, 16.532], [4.513, 0.942, 14.764], [3.537, 5.308, 14.507]]}, "structure_after_r2SCAN": {"cell_angstrom": [10.5, 10.5, 29.0], "elements": "O O O O O O Si O Si Si Si O O O O O Si Si Si O O O O O O Si Si Si O O O Si O O O O Si O O O O Si O O O O Si Si O O Si Si O O Si O O O O O Si Si Si Si O O O Si O O O Si O O Hf O O Hf Hf Hf O O O Hf O O O O Hf O O O Hf O O Hf O O O O Hf O Hf O O Hf O O O O O O Hf Hf Hf O Hf Hf O O O Hf Hf O Hf O O O Hf O Hf O O O O O O O O Hf Hf O O Hf Sr Sr O O O O O Y O Sr Y Y Sr O O O Y O", "tags": "010001100100101110101101100111011110100001101111011100001100000110101010222211121121122122122121222111221222211122111111122211121211212121222211111111111111111111", "positions_angstrom": [[2.609, 7.785, 8.191], [8.64, 5.572, 11.86], [5.663, 5.964, 8.408], [4.306, 8.141, 6.242], [8.296, 1.01, 6.079], [7.224, 7.9, 11.77], [0.259, 8.985, 11.442], [8.242, 5.737, 7.402], [5.286, 4.387, 8.341], [9.101, 4.0, 11.567], [10.488, 8.053, 6.356], [6.395, 3.799, 7.332], [3.208, 2.763, 11.4], [2.153, 3.563, 5.622], [4.894, 3.967, 9.859], [1.544, 10.065, 8.644], [3.453, 4.166, 10.66], [8.825, 5.439, 5.916], [1.334, 8.465, 8.823], [3.838, 4.085, 7.679], [4.634, 0.98, 10.075], [3.684, 5.36, 11.729], [0.274, 1.742, 5.912], [7.625, 3.239, 11.526], [5.545, 9.445, 12.318], [6.728, 1.001, 6.409], [0.624, 3.317, 6.156], [5.609, 8.358, 13.58], [7.884, 6.778, 9.612], [-0.068, -0.091, 10.681], [6.477, 1.127, 8.037], [5.736, 0.233, 9.176], [10.009, 3.496, 12.755], [6.864, 10.043, 10.115], [5.452, 1.806, 12.429], [6.797, 8.0, 7.426], [0.762, 3.591, 9.327], [1.538, 8.068, 5.838], [9.853, 0.628, 8.107], [2.889, 5.972, 6.167], [6.051, 10.086, 5.985], [4.469, 5.348, 13.224], [1.052, 2.014, 9.632], [4.785, 4.361, 5.262], [3.242, 0.39, 12.381], [2.067, 4.442, 9.829], [4.115, 1.436, 11.548], [0.446, 0.577, 9.283], [9.567, 6.902, 5.618], [9.887, 3.995, 10.1], [7.058, 9.536, 11.65], [8.349, 6.963, 11.127], [9.976, 4.324, 5.587], [4.895, 9.647, 8.307], [7.15, 6.618, 8.22], [6.222, 2.207, 5.425], [5.136, 6.866, 13.113], [1.399, 8.25, 10.427], [7.487, 4.775, 5.153], [0.604, 3.731, 7.711], [3.409, 4.463, 6.145], [5.507, 8.925, 6.988], [6.265, 3.812, 5.711], [6.6, 2.936, 12.785], [6.871, 8.597, 14.517], [0.049, 7.833, 8.008], [0.921, 9.145, 12.867], [2.859, 7.511, 6.607], [9.626, 7.908, 11.216], [9.984, 9.557, 6.007], [8.103, 10.34, 12.518], [9.77, 0.587, 6.5], [8.277, 3.434, 21.485], [1.284, 8.685, 21.492], [6.527, 10.098, 21.97], [3.027, 1.039, 23.499], [8.366, 4.413, 17.67], [3.039, 0.785, 17.921], [1.438, 3.382, 19.296], [4.779, 2.186, 23.073], [3.364, 7.3, 16.699], [4.823, 4.677, 17.866], [3.032, 8.73, 23.45], [-0.158, 1.389, 16.992], [9.994, 0.066, 15.49], [1.28, 5.963, 21.682], [6.53, 6.289, 23.494], [0.439, 7.619, 18.094], [6.528, 4.848, 21.969], [1.279, 3.435, 21.488], [1.745, 2.382, 17.413], [4.782, 3.432, 21.486], [3.028, 10.098, 21.974], [8.335, 6.873, 18.668], [8.278, 8.682, 21.488], [6.712, 5.672, 17.992], [-0.47, 6.289, 23.497], [4.777, 0.711, 21.685], [6.529, 1.04, 23.495], [-0.283, 2.21, 19.065], [-0.404, 5.825, 17.888], [2.903, 7.541, 19.486], [8.278, 2.186, 23.07], [3.03, 3.48, 23.444], [5.444, 7.201, 18.564], [1.281, 7.434, 23.074], [1.279, 0.712, 21.684], [-0.472, 1.04, 23.497], [3.031, 6.287, 23.495], [4.739, 1.946, 17.682], [6.594, 4.562, 19.824], [3.131, 4.678, 19.881], [-0.471, 10.099, 21.973], [3.029, 4.848, 21.968], [8.209, 8.756, 19.241], [1.131, 10.307, 17.921], [4.832, 3.229, 19.337], [3.327, 6.061, 18.196], [-0.094, 2.79, 15.594], [2.86, 0.081, 16.052], [6.059, 0.524, 15.757], [4.78, 7.435, 23.07], [1.279, 2.185, 23.072], [-0.472, 8.731, 23.448], [4.608, 8.734, 19.487], [2.994, 10.038, 19.788], [6.622, 2.06, 19.376], [8.279, 0.71, 21.682], [1.237, 8.907, 19.352], [4.777, 8.683, 21.486], [6.462, 0.723, 17.732], [6.496, 9.714, 19.857], [4.78, 5.96, 21.68], [-0.382, 4.678, 19.733], [6.526, 8.731, 23.445], [3.044, 2.164, 19.593], [6.529, 3.482, 23.446], [2.649, 2.39, 14.486], [-0.474, 3.482, 23.444], [-0.471, 4.85, 21.97], [8.28, 7.435, 23.073], [8.28, 5.962, 21.683], [9.897, 9.652, 19.841], [8.394, 3.104, 19.252], [8.617, 4.381, 15.002], [3.172, 8.428, 12.119], [7.412, 2.389, 14.047], [1.593, 4.962, 17.855], [7.53, 9.42, 17.5], [4.294, 8.876, 14.406], [-0.1, 5.695, 15.974], [1.813, 3.981, 15.599], [4.749, 9.853, 17.856], [0.738, 1.457, 13.401], [7.93, 0.178, 14.691], [5.447, 8.218, 16.359], [1.349, 8.663, 15.809], [5.742, 4.302, 13.145], [8.317, 1.63, 17.45], [6.585, 6.31, 16.192], [4.123, 0.84, 14.577], [3.392, 5.188, 14.367]]}, "run_times": ["melt and quench of 2 cells with the learned potential PET-MAD, 64 runs (162 atoms): 1,998 to 7,492 s each on 4 vCPUs (AMD EPYC, Intel Xeon).", "r²SCAN relaxation, 128 runs (162 atoms): 122 to 1,138 s each on 16 vCPUs (AMD EPYC, Intel Xeon).", "HSE06 single point, 4 runs (162 atoms): 464 to 1,174 s each on 16 vCPUs (AMD EPYC, Intel Xeon)."]}